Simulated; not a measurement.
{"formula": "Sn5Te4S", "space_group": "I4/mmm", "property": "plasma frequency and Fermi velocity", "method": {"name": "r²SCAN+rVV10", "program": "The DFT code and BoltzTraP2 26.3.1", "known_error": "In our tests on 28 metals, its plasma frequencies missed the measured ones by 13% in the median and were mostly too high, most of all in the magnets Fe and FeSn, at 1.7 and 2.6 times the measured."}, "notes": ["BoltzTraP2 interpolated the bands from 8514 irreducible k-points. The sums over the Fermi surface are at 300 K, without spin–orbit coupling. The plasma frequency is Drude's, unscreened. All electrons are taken to have one mean free path λ, which isn't calculated. Correlations that make electrons heavier are left out."], "caution": "Some of these results are doubtful; see the notes after them.", "structure": {"cell": {"a": 4.416, "c": 31.101}, "sites": [["Sn", "2a", 0, 0, 0], ["Sn", "4e", 0, 0, 0.2016], ["Sn", "4e", 0, 0, 0.408], ["Te", "4e", 0, 0, 0.0995], ["Te", "4e", 0, 0, 0.3021], ["S", "2b", 0, 0, 0.5]], "relaxed_in": "r²SCAN+rVV10", "starting_structure": "a calculated one from the Alexandria database"}, "values": {"plasma_frequency_eV": 0.89, "rms_fermi_velocity_1e5_m_per_s": 4.58, "resistivity_times_mean_free_path_1e-16_ohm_m2": 318, "lowest_plasma_frequency_eV": 0.71, "highest_plasma_frequency_eV": 0.96, "resistivity_times_mean_free_path_along_best_axis_1e-16_ohm_m2": 279, "resistivity_times_mean_free_path_along_worst_axis_1e-16_ohm_m2": 440}, "ground_state": {"method": "r²SCAN+rVV10", "program": "dft", "energy_above_hull_meV_per_atom": 56, "magnetic_order": "none"}, "notes_on_the_results": {"notes": ["The plasma frequency is 0.96 eV in the ab plane and 0.71 along c, with a root mean square of 0.89. On their own k-mesh, these sums have 0.044 states per eV and atom at the Fermi level.", "The resistivity times λ is 279 × 10⁻¹⁶ Ω m² in the ab plane and 440 along c, with a harmonic mean of 318.", "In this method it has few carriers, whose number rests on a slight overlap of the bands, so these figures are only rough.", "The remaining notes are on the crystal's structure and ground state.", "The ground state's bands, in r²SCAN+rVV10, touch or overlap only slightly, and that functional can close a real gap."]}, "run_times": {"this_property": ["r²SCAN+rVV10 single point with band energies, 18 runs (10 atoms, 243 k-points): from 8 s (bands at 35 k-points) to 66 s (bands at 1,570 k-points) on 16 vCPUs (AMD EPYC), summing to 8.7 min.", "BoltzTraP2, band interpolation and Boltzmann transport, 6 runs (10 atoms): from 3 s (3 bands, 35 irreducible k-points) to 97 s (5 bands, 3,139 irreducible k-points) on 4 vCPUs (AMD EPYC), summing to 2.1 min.", "BoltzTraP2, band interpolation and Boltzmann transport (10 atoms, 5 bands, 8,514 irreducible k-points): 4.8 min on 32 vCPUs (Intel Xeon).", "Together these used 5.0 vCPU-hours."]}}